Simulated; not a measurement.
{"formula": "Pd3Au3Al2", "space_group": "P-62m", "property": "orbital make-up of the electronic states", "method": {"name": "r²SCAN, with Löwdin's projections of the states", "program": "our DFT code", "known_error": "In our tests on 61 crystals, our DFT code and VASP agreed within 0.05 eV on a centre and 1 point on a share nine times in ten, but another choice of orbitals often changes a share by 10 to 60% of itself, and typically moves a centre by 0.1 eV, or by 0.3 for an early metal's d and 0.7 for a metal's p."}, "notes": ["Our DFT code projects the states on free atoms' orbitals, made orthogonal by Löwdin's method, and our own script averages over energy, so counts and shares are approximate.", "A shell's centre is the mean energy of the middle 80% of its filled states, over all its element's atoms, and its marks are the means around their 10% and 90% points. Its count includes its share of the bonds, so a formally empty shell has one too.", "Energies are from the Fermi level, and states are counted down to −12 eV, or −17 for Al 3p. A shell may have gaps between its marks, so its centre is a mean and needn't be a level. Weight in a distant band can pull a mark far out, and the centre too.", "Densities of states are of both spins, and are converged to about 5%, except beside narrow peaks and in dips. Those at the Fermi level are averaged over about 0.1 eV, so beside a steep edge they take in its tail.", "The rest of the states lies in shells that aren't named, such as most elements' outer s, or in no orbital, as between the atoms. Most metals' empty p shells aren't projected on, so their neighbours' counts and shares take in part of that weight.", "These states are calculated without spin–orbit coupling, which would split Au 5d."], "values": {"filled_shells": {"Pd 4d": {"electrons_per_atom": 9.4, "centre_eV": -3.31, "lower_mark_eV": -5.7, "upper_mark_eV": -1.7}, "Au 5d": {"electrons_per_atom": 9.7, "centre_eV": -4.46, "lower_mark_eV": -6.1, "upper_mark_eV": -2.2}, "Al 3p": {"electrons_per_atom": 2.2, "centre_eV": -4.24, "lower_mark_eV": -7.4, "upper_mark_eV": -0.5}}, "states_at_the_fermi_level_per_eV_per_atom": 0.41, "mean_states_per_eV_per_atom_in_ranges_from_the_fermi_level": {"−1.5 to 0 eV": 0.36, "−0.3 to 0 eV": 0.4, "0 to 0.3 eV": 0.37, "0 to 1.5 eV": 0.28}, "shares_at_the_fermi_level_percent": {"Al 3p": 32, "Pd 4d": 28, "Au 5d": 10, "the rest": 29}, "states_at_the_fermi_level_per_eV_per_atom_of_its_element": {"Pd 4d": 0.31, "Au 5d": 0.11, "Al 3p": 0.53}}, "structure": {"cell": {"a": 6.964, "c": 2.989}, "sites": [["Pd", "3f", 0.4001, 0, 0], ["Au", "3g", 0.7596, 0, 0.5], ["Al", "2d", "1/3", "2/3", 0.5]], "relaxed_in": "r²SCAN", "starting_structure": "a calculated one from the Alexandria database"}, "ground_state": {"method": "r²SCAN", "program": "our DFT code", "energy_above_hull_meV_per_atom": 51, "magnetic_order": "none"}, "notes_on_the_results": {"notes": ["Within 1.5 eV of the Fermi level the density of states, per eV and atom and averaged over about 0.1 eV, is highest (0.67) at the lower end of that range. Within 1.5 eV of the Fermi level it is lowest (0.19) at the upper end of that range."]}, "run_times": {"this_property": ["Our DFT code, r²SCAN single point with density of states (8 atoms, 432 k-points, 2,662-point k-mesh for the density of states): 75 s on 4 vCPUs (AMD EPYC)."]}}